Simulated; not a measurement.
{"formula": "CaCuSeF", "space_group": "P4/nmm", "property": "band gap under pressure", "method": {"name": "r²SCAN, from cells of slightly less and more volume with the shape and atoms relaxed, at 0 K", "program": "dft", "known_error": "In our tests of r²SCAN on nine mostly stiff crystals without moments, the gap's dE/d ln V was on average 1.0 eV from the measured one and its dE/dP 7 meV per GPa, though a soft crystal's error per GPa can be many times that."}, "notes": ["The remaining notes are on the crystal's structure and ground state.", "r²SCAN puts Cu's and Ag's filled d levels too high, so such a compound's gap is typically 0.6 to 1.1 eV too narrow, and can close."], "structure": {"origin_choice": 2, "cell": {"a": 3.885, "c": 8.652}, "sites": [["Ca", "2c", 0.25, 0.25, 0.3488], ["Cu", "2a", 0.75, 0.25, 0], ["Se", "2c", 0.25, 0.25, 0.8177], ["F", "2b", 0.75, 0.25, 0.5]], "relaxed_in": "r²SCAN", "starting_structure": "a calculated one, made by putting other elements into a structure from the Materials Project or the Crystallography Open Database and relaxing it with the learned potential PET-OMat"}, "values": {"gap_slope_with_pressure_meV_per_GPa": 69.6, "gap_slope_with_log_volume_eV": -5.11, "least_direct_gap_slope_with_log_volume_eV": -5.11, "hydrostatic_bulk_modulus_GPa": 73.5}, "ground_state": {"method": "r²SCAN", "program": "dft", "energy_above_hull_meV_per_atom": 11, "band_gap_eV": 1.82, "magnetic_order": "none"}, "notes_on_the_results": {"notes": ["With 2% less and more volume (steps of 0.02 in ln V), and the shape and atoms relaxed, the pressure changes by +1.53 and −1.40 GPa, which is a bulk modulus of 73.5 GPa. Each 1% of volume changes a by 0.28% and c by 0.43%.", "The r²SCAN gap changes by +103 meV when squeezed and by −102 meV when stretched, so dE/d ln V is −5.11 eV and dE/dP is 69.6 meV per GPa.", "The gap stays direct, so the least direct gap has nearly the same slope."]}, "run_times": {"this_property": ["r²SCAN relaxation in a fixed cell, 5 runs (8 atoms, 294 k-points): from 13 s (1 step) to 21 s (3 steps) on 4 vCPUs (AMD EPYC), summing to 86 s.", "r²SCAN single point with band energies, 3 runs (8 atoms): from 8 s (64 k-points, bands at 24 k-points) to 9 s (72 k-points, bands at 26 k-points) on 4 vCPUs (AMD EPYC), summing to 26 s.", "Together these used 7.5 vCPU-minutes."]}}